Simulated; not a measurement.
{"formula": "SiN2", "space_group": "Pa-3", "property": "point defect", "of": {"defect": "C on N's site"}, "method": {"name": "HSE06 supercell at one k-point, with the atoms held where r²SCAN left them after a search in PBEsol, and corrected for its size", "program": "VASP 6.6.1, with our DFT code for the band gap and the permittivities, and pydefect 0.10.1 for the correction", "known_error": "Only two deep acceptors' levels were checked, which were 0.06 and 0.13 eV deeper than measured."}, "notes": ["Charges from +3 to −1 were calculated, in a supercell of 108 atoms whose images lie 9.9 Å apart. There, at one mean-value k-point, away from Γ, VASP relaxed twelve defect structures with PBEsol, and then, with r²SCAN, the best at each charge that the defect held. A relaxation stops, often at its first step in the second functional, once it is predicted to gain under 4 meV more in the first or 8 meV in the second, and that gain is counted. One that runs out of steps may have up to 50 meV left. The size correction (after Kumagai and Oba) uses a static permittivity of 10.7.", "VASP then ran HSE06 on six of the defect's structures and on the perfect cell, with the atoms held. Those are the states that were stable in r²SCAN or might become so, and the hybrid hasn't tested any other charge. The valence-band top is the perfect cell's highest level, moved by r²SCAN's step from its k-point to the true top, and the gap of 6.7 eV is HSE06's by our DFT code.", "Each charge's spin was chosen in PBEsol, at a k-point that splits degenerate levels, so a higher one may be the true one. Only the nearest neighbours are listed, so longer bonds may be left out.", "The remaining notes are on the crystal's structure and ground state.", "The gap in r²SCAN is typically 20 to 30% too narrow, by our tests."], "caution": "Some of these results are doubtful; see the notes after them.", "structure": {"cell": {"a": 4.44}, "sites": [["Si", "4a", 0, 0, 0], ["N", "8c", 0.4043, 0.4043, 0.4043]], "relaxed_in": "r²SCAN", "starting_structure": "a calculated one from the Open Quantum Materials Database"}, "values": {"host_band_gap_eV": 6.73, "stable_charges": [1, 0, -1], "further_charges_may_be_stable": true, "transition_levels": [{"charges": "+1/0", "above_valence_band_eV": 0.59, "below_conduction_band_eV": 6.14}, {"charges": "0/-1", "above_valence_band_eV": 1.09, "below_conduction_band_eV": 5.64}]}, "ground_state": {"method": "r²SCAN", "program": "our DFT code", "energy_above_hull_meV_per_atom": 375, "magnetic_order": "none"}, "notes_on_the_results": {"notes": ["The study in r²SCAN has these doubts. At a charge of +3, but for the move of the valence-band top to HSE06's, holes are bound hardly more deeply than in the perfect crystal, if at all, and may lie on the host. So that charge isn't counted. The charge +2 misses being stable by 0.49 eV. But its hole is taken to move with the valence-band top from r²SCAN to HSE06, which adds 0.67 eV, while those at +3 aren't, in much the same structure. So it may be stable, and its energy and levels aren't settled. Whether a charge more positive than +1 is stable isn't known, since that turns on an energy that this method can't give. The hybrid ran only on its structures, so a level beside a charge of +3 isn't settled here either.", "As the Fermi level rises through the gap, the defect's charge goes from +1 to 0, then −1. (+1/0) lies 0.59 eV above the valence-band top and 6.14 eV below the conduction-band bottom. (0/−1) lies 1.09 eV above the valence-band top and 5.64 eV below the conduction-band bottom.", "Counting from the valence-band top, the study from r²SCAN's energies, in the same gap, has (+3/+1) at 0.04 eV; (+1/0) at 0.84 eV; (0/−1) at 1.32 eV. Not all of that study's levels are settled.", "At a charge of −1, it has 1 N at 1.49 Å, where N had 1 N at 1.47 Å. At a charge of 0, with one unpaired electron and 40% of the atoms' spin on one C, it has 1 N at 1.43 Å, where N had 1 N at 1.47 Å. At a charge of +1, with two unpaired electrons and 39% of the atoms' spin on one C, it has 1 N at 1.38 Å, where N had 1 N at 1.47 Å.", "At a charge of +2, HSE06 leaves a force of 2.2 eV/Å, net of any in the perfect cell, on an atom of a localised state that misses being stable by 0.23 eV, so that state might gain up to some tenths of an eV by relaxing.", "HSE06 often makes so wide a gap too narrow, by a few tenths of an eV or, in the widest, by over 2 eV, so levels may lie further from one edge or both than is given, and one just inside the true gap may be missed."]}, "run_times": {"this_property": ["Our DFT code, r²SCAN single point (12 atoms, 5×5×5 k-mesh): 6 s on 4 vCPUs (AMD EPYC).", "Our DFT code, HSE06 single point with band energies (12 atoms, 54 k-points, bands at 4 k-points): 14 s on 16 vCPUs (AMD EPYC).", "Our DFT code, r²SCAN single point with band energies (12 atoms, 250 k-points, bands at 4 k-points): 3 s on 4 vCPUs (AMD EPYC).", "Our DFT code, r²SCAN DFPT Γ-point phonons, permittivity and Born charges with their ground state (12 atoms, 5×5×5 k-mesh, 5×5×5 k-mesh for the density and further k-points of its own for the field's response): 8 s on 16 vCPUs (AMD EPYC).", "pydefect, finite-size charge corrections, 30 runs: 2 to 5 s each on 4 vCPUs (AMD EPYC), summing to 94 s.", "Its runs, timed or not, include those on the perfect crystal, and the semilocal search for the defect's structures."]}}